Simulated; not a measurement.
{"formula": "Gd4N2S3", "space_group": "C2/m", "property": "effective masses", "method": {"name": "r²SCAN without spin–orbit coupling or phonons, as the bare bands' conductivity masses, averaged over each edge's carriers at 300 K", "program": "The DFT code and BoltzTraP2 26.3.1", "known_error": "We have no test on magnets, whose masses depend strongly on the functional."}, "notes": ["A carrier's mass is the harmonic mean over directions.", "The distance to the next band is the least at one k-point, among the states within 0.1 eV of the edge.", "Spin–orbit coupling on its heavy atoms can change the masses markedly.", "The moments are held in their order, which a real crystal may have lost at 300 K. Another order, even of nearly the same energy, can halve or double a heavy mass.", "Coordinates of k are in the reciprocal axes of the conventional cell.", "The remaining notes are on the crystal's structure and ground state.", "The gap in r²SCAN is typically 20 to 30% too narrow, by our tests.", "r²SCAN can choose the wrong magnetic order, or give one to a crystal that really has none."], "caution": "The crystal's structure or ground state is in some doubt; see the notes after the results.", "values": {"electron_mass_mₑ": 1.1, "electron_masses_by_direction_mₑ": {"along b": 0.48, "at 6° from a": 2.1, "at 6° from the normal to the ab plane": 7.8}, "electron_density_of_states_mass_mₑ": 1.9, "effective_density_of_conduction_states_at_300_K_per_cm3": 6.8e+19, "conduction_bottom_at": "zone-boundary point k = (1, 0, 0)", "distance_to_the_next_conduction_band_of_its_spin_eV": 1.0, "hole_mass_mₑ": 0.92, "hole_masses_by_direction_mₑ": {"at 10° from the normal to the ab plane": 0.43, "along b": 1.5, "at 10° from a": 4.3}, "hole_density_of_states_mass_mₑ": 1.3, "effective_density_of_valence_states_at_300_K_per_cm3": 3.6e+19, "valence_top_at": "zone-boundary point k = (1, 0, −0.5)", "distance_to_the_next_valence_band_of_its_spin_eV": 0.64}, "structure": {"cell": {"a": 13.08, "b": 3.879, "c": 10.012, "beta": 129}, "sites": [["Gd", "4i", 0.2437, 0, 0.353], ["Gd", "4i", 0.437, 0, 0.1445], ["N", "4i", 0.3547, 0, 0.6396], ["S", "2a", 0, 0, 0], ["S", "4i", 0.1698, 0, 0.7803]], "relaxed_in": "r²SCAN", "starting_structure": "a calculated one, made by putting other elements into a structure from the Materials Project or the Crystallography Open Database and relaxing it with the learned potential PET-OMat"}, "ground_state": {"method": "r²SCAN", "program": "dft", "energy_above_hull_meV_per_atom": 0, "magnetic_order": "antiferromagnetic"}, "notes_on_the_results": {"notes": ["The remaining notes are on the crystal's structure and ground state.", "Learned potentials relaxed some other structures of this formula and put them higher, and DFT didn't calculate them, so one may still be lower."]}, "run_times": {"this_property": ["r²SCAN single point with band energies, 5 runs (9 atoms, 200 k-points, spin-polarised): from 20 s (bands at 254 k-points) to 79 s (bands at 320 k-points) on 16 vCPUs, summing to 4.2 min.", "BoltzTraP2, band interpolation and Boltzmann transport (9 atoms, 6 bands, 594 irreducible k-points): 7 s on 4 vCPUs (Intel Xeon).", "Together these used 68 vCPU-minutes."]}}